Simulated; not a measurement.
{"formula": "Ca2YSbO6", "space_group": "R3", "property": "second-order optical susceptibility", "method": {"name": "r²SCAN perturbation theory to third order, for the electrons at low frequency with the ions held", "program": "The DFT code, with our own scripts for the figures over directions", "known_error": "In our tests on 17 crystals with gaps over 1.5 eV in r²SCAN, a main entry was typically 15% from the one measured with infrared light and at worst 3 times it, in NaNO₂, and small entries were far rougher."}, "notes": ["The response has local fields but no excitons, and keeps r²SCAN's own gap, which is about 4.7 eV on its k-mesh, though a mesh can miss the band edges.", "d is half of χ⁽²⁾, in Voigt's notation with x along a and z along c. Symmetry, and Kleinman's at low frequency, gives the entries that aren't listed, and all change sign in the inverted crystal.", "A powder's d is Kurtz and Perry's root mean square over orientations, which ignores phase matching. The largest d is a size, without its sign.", "Miller's ratio is the powder's d over the cube of the mean linear susceptibility.", "The values leave out spin–orbit coupling.", "The remaining notes are on the crystal's structure and ground state.", "The gap in r²SCAN is typically 20 to 30% too narrow, by our tests."], "structure": {"cell": {"a": 5.688, "c": 14.411}, "sites": [["Ca", "3a", 0, 0, 0], ["Ca", "3a", 0, 0, 0.4979], ["Y", "3a", 0, 0, 0.2253], ["Sb", "3a", 0, 0, 0.7195], ["O", "9b", 0.0085, 0.4051, 0.4576], ["O", "9b", 0.0816, 0.711, 0.2993]], "relaxed_in": "r²SCAN", "starting_structure": "a calculated one from the Alexandria database"}, "values": {"powder_d_pm_per_V": 1.06, "largest_d_with_pump_and_harmonic_polarised_alike_pm_per_V": 1.63, "light_polarised_for_that_d": "along c", "d_pm_per_V": {"d33": -1.63, "d22": 1.2, "d31": 0.24, "d11": -0.01}, "refractive_indices_for_light_polarised": {"across c": 1.917, "along c": 1.891}, "miller_ratio_pm_per_V": 0.058}, "ground_state": {"method": "r²SCAN", "program": "dft", "energy_above_hull_meV_per_atom": 22, "magnetic_order": "none"}, "notes_on_the_results": {"notes": ["The remaining notes are on the crystal's structure and ground state.", "The crystal lies 22 meV per atom above another structure of this formula, one from our own calculations in space group P2_1/c."]}, "run_times": {"this_property": ["r²SCAN DFPT Raman tensors and χ⁽²⁾ with their ground state (10 atoms, 3×3×3 k-mesh, 4×4×4 k-mesh for the density and further k-points of its own for the field's response): 44 s on 16 vCPUs (Intel Xeon)."]}}